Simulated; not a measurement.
{"formula": "Y2CoF8", "space_group": "C2/m", "property": "lattice thermal conductivity", "of": {"temperature_K": 300}, "method": {"name": "harmonic phonons by finite displacements in r²SCAN+U", "program": "Our DFT code for the forces and phonopy 4.13 for the interpolation, with our own scripts for the force constants and sums", "known_error": "In our tests of r²SCAN, 11 of 136 crystals with a measured structure had an imaginary mode, and in 7 crystals whose lowest mode was at 20i to 73i cm⁻¹, VASP's lay within 9 cm⁻¹ of it."}, "notes": ["Wavevectors q are in the reciprocal axes of the conventional cell.", "The remaining notes are on the crystal's structure and ground state.", "In our tests on five chlorides and bromides, the gap in r²SCAN with a U was up to 1.5 eV too narrow. We have tested no fluoride, whose gap may be several eV too narrow.", "r²SCAN+U can choose the wrong magnetic order, or give one to a crystal that really has none."], "caution": "Some of these results are doubtful; see the notes after them.", "values": {"conductivity_W_per_m_K": null}, "structure": {"cell": {"a": 9.498, "b": 7.041, "c": 4.569, "beta": 108.36}, "sites": [["Y", "4i", 0.3248, 0, 0.6161], ["Co", "2a", 0, 0, 0], ["F", "4i", 0.1326, 0, 0.7529], ["F", "4i", 0.4213, 0, 0.2024], ["F", "8j", 0.1504, 0.1927, 0.2656]], "relaxed_in": "r²SCAN+U (U = 2.3 eV on Co)", "starting_structure": "a calculated one from the Alexandria database"}, "ground_state": {"method": "r²SCAN+U", "program": "our DFT code", "energy_above_hull_meV_per_atom": 52, "magnetic_order": "ferromagnetic", "kind_of_order_is_decided_in_this_method": false}, "notes_on_the_results": {"notes": ["No conductivity was calculated, since the Boltzmann equation needs every phonon to be real.", "There are imaginary modes at 1 of the 6 wavevectors that were calculated. The lowest calculated mode is 54i cm⁻¹ at q = (0, 0, 1/2). It has 99% of its kinetic energy on F. F moves furthest. So the crystal would distort at 0 K, unless zero-point motion prevents it. Heat can make such a structure stable, which harmonic phonons can't show.", "The remaining notes are on the crystal's structure and ground state.", "The magnetic order is undecided, since the lowest states are too close to rank with confidence.", "The gap depends on the order: in r²SCAN+U and on the same k-points, another state, with opposed spins and no net moment, has a gap that is 0.06 eV wider."]}, "run_times": {"this_property": ["Our DFT code, r²SCAN+U single point, 23 runs (11 atoms, 64 k-points, spin-polarised): 24 to 58 s each on 4 vCPUs (AMD EPYC), summing to 16 min.", "Our DFT code, r²SCAN+U single point, 69 runs (22 atoms, 32 k-points, spin-polarised): 21 to 54 s each on 16 vCPUs, summing to 37 min.", "Our DFT code, PBEsol+U single point, 5 runs (11 atoms, spin-polarised): from 7 s (32 k-points, light settings) to 22 s (256 k-points) on 4 vCPUs (AMD EPYC), summing to 55 s.", "Our DFT code, PBEsol+U search for the lowest filling of the orbitals, 2 runs (11 atoms, 24 k-points, spin-polarised, light settings): 6 to 22 s each on 4 vCPUs (AMD EPYC).", "Our DFT code, PBEsol+U relaxation (11 atoms, 75 k-points, spin-polarised, 5 steps): 8 s on 16 vCPUs (AMD EPYC).", "Our DFT code, PBEsol+U single point with band energies, 2 runs (11 atoms, 256 k-points, spin-polarised): 9 s (bands at 36 k-points) and 13 s (bands at 133 k-points) on 16 vCPUs (AMD EPYC).", "Our DFT code, PBEsol+U DFPT permittivity and Born charges with their ground state (11 atoms, 75 k-points, further k-points of its own for the field's response, spin-polarised): 36 s on 16 vCPUs (AMD EPYC).", "phonopy, phonon spectrum and thermal properties from given force constants (11 atoms): 4 s on 4 vCPUs (AMD EPYC).", "phonopy, phonon density of states from given force constants (11 atoms): 3 s on 4 vCPUs (AMD EPYC).", "Together these used 11 vCPU-hours."]}}